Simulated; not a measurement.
{"formula": "NaErCl4", "space_group": "P2/c", "property": "dielectric response", "method": {"name": "r²SCAN perturbation theory for the field, and r²SCAN+rVV10 finite displacements for the vibrations, at 0 K", "program": "our DFT code", "known_error": "In our tests against measurements, in r²SCAN, electronic permittivities of main-group and closed-shell compounds were typically 4% too high (65 crystals), and static ones under 20 were 4% off (85, mostly measured at room temperature), but no tested crystal had 4f in the core without being an oxide."}, "notes": ["The indices and the reflectance, at normal incidence, hold well below the gap and above the vibrations, and the polarisability is by Clausius and Mossotti's relation. A single permittivity is a mean over directions, and the single index and the reflectance follow from the mean electronic permittivity. The principal indices are listed lowest first, and the birefringence is their spread.", "Tensors have x along a and y in the plane of a and b, and a Born tensor is that of the atom at its site's listed position, with a row for each direction of the field. An element's sites are numbered in the structure's order.", "The listed frequencies are harmonic, at Γ and transverse, with each degenerate set given once. Stability away from Γ wasn't calculated.", "The remaining notes are on the crystal's structure and ground state.", "Er is calculated as trivalent, with its 4f electrons held in the core, so their moment and levels are left out. Its PAW file is pslibrary's, regenerated with an added f projector that was set by agreement with VASP.", "The gap in r²SCAN+rVV10 is usually too narrow, but the 4f levels that are left out, above all Pr's and Tb's, can really lie inside a wide gap, and make the real one narrower still."], "structure": {"cell": {"a": 6.23, "b": 7.557, "c": 6.673, "beta": 91.43}, "sites": [["Na", "2e", 0, 0.1447, 0.25], ["Er", "2f", 0.5, 0.6568, 0.25], ["Cl", "4g", 0.2476, 0.1209, 0.59], ["Cl", "4g", 0.2693, 0.3958, 0.0699]], "relaxed_in": "r²SCAN+rVV10", "starting_structure": "a calculated one from the Materials Project"}, "values": {"static_permittivity": 6.27, "electronic_permittivity": 2.77, "ionic_permittivity": 3.5, "refractive_index": 1.66, "principal_refractive_indices": [1.637, 1.668, 1.687], "birefringence": 0.051, "reflectance_below_the_gap": 0.062, "electronic_polarisability_Å3_per_formula_unit": 13.9, "static_permittivity_tensor": [[6.03, 0, 0], [0, 6.14, 0], [0, 0, 6.65]], "electronic_permittivity_tensor": [[2.7, 0, 0.05], [0, 2.78, 0], [0.05, 0, 2.83]], "born_charges_e": [{"site": "Na", "mean": 1.22, "tensor": [[1.3, 0, -0.01], [0, 1.21, 0], [0.05, 0, 1.14]]}, {"site": "Er", "mean": 3.38, "tensor": [[2.95, 0, 0.24], [0, 3.43, 0], [0.2, 0, 3.75]]}, {"site": "Cl1", "mean": -1.14, "tensor": [[-1.15, -0.53, -0.35], [-0.58, -1.29, -0.3], [-0.37, -0.27, -0.98]]}, {"site": "Cl2", "mean": -1.15, "tensor": [[-0.97, -0.27, 0.23], [-0.27, -1.03, -0.35], [0.24, -0.41, -1.46]]}], "infrared_active_frequencies_cm-1": [51, 74, 86, 90, 106, 129, 166, 173, 182, 202, 205, 218, 234, 267, 284], "permittivity_that_each_adds": [0.3, 0.25, 0.3, 0.46, 0.15, 0.04, 0.39, 0.22, 0.35, 0.01, 0.14, 0.33, 0.2, 0.29, 0.07], "other_optical_frequencies_cm-1": [51, 66, 66, 81, 88, 92, 102, 107, 135, 168, 176, 196, 200, 203, 244, 245, 277, 299], "highest_polar_longitudinal_frequency_cm-1": 315}, "ground_state": {"method": "r²SCAN+rVV10", "program": "our DFT code", "energy_above_hull_meV_per_atom": 3, "magnetic_order_without_4f_moments": "none"}, "notes_on_the_results": {"notes": ["Of the 3.50 that the ions add to the mean permittivity, 0.46 comes from the vibration at 90 cm⁻¹ (kinetic energy 56% Cl, 24% Er and 20% Na), 0.39 from that at 166 cm⁻¹ (72% Na, 17% Cl and 10% Er) and 0.35 from that at 182 cm⁻¹ (62% Cl and 38% Na). The lowest vibration that adds 0.1 or more is at 51 cm⁻¹ (92% Cl), and adds 0.30. The polar vibrations' mean frequency, weighted by what each adds and taken over inverse squares, is 104 cm⁻¹.", "The lowest optical vibration's kinetic energy is 92% Cl, and the highest one's 91% Cl.", "The structure's symmetry forbids piezoelectricity."]}, "run_times": {"this_property": ["Our DFT code, r²SCAN+rVV10 finite-difference Γ-point phonons with their ground state (12 atoms, 36 k-points): 28 min on 16 vCPUs (AMD EPYC).", "Our DFT code, r²SCAN DFPT permittivity and Born charges with their ground state (12 atoms, 36 k-points, 4×4×4 k-mesh for the field's response in a reduced basis, 288-point k-mesh for the sum of the electric susceptibility): 91 s on 16 vCPUs (AMD EPYC).", "Together these used 7.8 vCPU-hours."]}}